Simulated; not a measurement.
{"formula": "LaCu2Al4", "space_group": "Pnma", "property": "electric field gradients and quadrupole couplings", "method": {"name": "r²SCAN", "program": "dft", "known_error": "In our tests on 74 crystals, 83 quadrupole couplings of various elements lay typically 10% from the measured ones, and within 25% four times in five, though small ones can be far off."}, "notes": ["The gradients are for atoms at rest. Vzz is the tensor's principal value of largest size. A coupling is the size of eQVzz/h, for the isotope's tabulated quadrupole moment Q (Stone, IAEA, INDC(NDS)-0833, 2021). A site's number counts its element's sites in the structure's order."], "caution": "Some of these results are doubtful; see the notes after them.", "values": {"sites": {"La": {"Vzz_1e21_V_per_m2": 4.64, "asymmetry": 0.67, "isotope": "139La", "quadrupole_coupling_size_MHz": 23.1, "highest_NQR_line_MHz": 4.71}, "Cu1": {"Vzz_1e21_V_per_m2": 1.36, "asymmetry": 0.4, "Vzz_axis": "along c", "isotope": "63Cu", "quadrupole_coupling_size_MHz": 7.21, "highest_NQR_line_MHz": 3.7}, "Cu2": {"Vzz_1e21_V_per_m2": -0.72, "asymmetry": 0.05, "Vzz_axis": "at 60° to its shortest bond (to Al)", "isotope": "63Cu", "quadrupole_coupling_size_MHz": 3.82, "highest_NQR_line_MHz": 1.91}, "Al1": {"Vzz_1e21_V_per_m2": -1.1, "asymmetry": 0.04, "isotope": "27Al", "quadrupole_coupling_size_MHz": 3.89, "highest_NQR_line_MHz": 1.17}, "Al2": {"Vzz_1e21_V_per_m2": -1.62, "asymmetry": 0.55, "isotope": "27Al", "quadrupole_coupling_size_MHz": 5.75, "highest_NQR_line_MHz": 1.64}, "Al3": {"Vzz_1e21_V_per_m2": -1.37, "asymmetry": 0.19, "isotope": "27Al", "quadrupole_coupling_size_MHz": 4.84, "highest_NQR_line_MHz": 1.44}, "Al4": {"Vzz_1e21_V_per_m2": 0.82, "asymmetry": 0.18, "isotope": "27Al", "quadrupole_coupling_size_MHz": 2.9, "highest_NQR_line_MHz": 0.865}}}, "structure": {"cell": {"a": 16.992, "b": 4.114, "c": 7.108}, "sites": [["La", "4c", 0.1154, 0.25, 0.0073], ["Cu", "4c", 0.2387, 0.25, 0.5243], ["Cu", "4c", 0.4603, 0.25, 0.8308], ["Al", "4c", 0.0969, 0.25, 0.5022], ["Al", "4c", 0.3008, 0.25, 0.2085], ["Al", "4c", 0.3092, 0.25, 0.8308], ["Al", "4c", 0.4627, 0.25, 0.2152]], "relaxed_in": "r²SCAN", "starting_structure": "a calculated one from the Alexandria database"}, "ground_state": {"method": "r²SCAN", "program": "dft", "energy_above_hull_meV_per_atom": 16, "magnetic_order": "none"}, "notes_on_the_results": {"notes": ["At Cu1, a coarser mesh of k-points changes the gradient by 7%.", "At Cu2, a coarser mesh of k-points changes the gradient by 5%.", "By Löwdin's projections, Cu1's d orbitals hold 9.68 electrons, and dxy + dx²−y² − (dxz + dyz)/2 − dz² is 0.00, with z along the axis of Vzz; Cu2's d orbitals hold 9.69 electrons, and dxy + dx²−y² − (dxz + dyz)/2 − dz² is 0.00, with z along the axis of Vzz. These counts move charge from anions to cations, so they compare only between sites with like neighbours, and to about 0.03 electron. A positive imbalance makes Vzz more positive, but uneven p orbitals, which aren't counted, often outweigh it.", "At La, Al1, Al2, Al3 and Al4, a coarser mesh of k-points may change the gradient by up to a quarter, or by 0.04 × 10²¹ V/m² where it is small."]}, "run_times": {"this_property": ["r²SCAN single point with electric field gradients, 2 runs (28 atoms): 18 s (108 k-points) and 24 s (216 k-points) on 16 vCPUs (AMD EPYC).", "r²SCAN single point (28 atoms, 180 k-points): 43 s on 16 vCPUs (Intel Xeon).", "Together these used 23 vCPU-minutes."]}}